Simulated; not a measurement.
{"formula": "Ta2NbRu", "space_group": "P4/mmm", "property": "orbital make-up of the electronic states", "method": {"name": "r²SCAN, with Löwdin's projections of the states", "program": "our DFT code", "known_error": "In our tests on 61 crystals, our DFT code and VASP agreed within 0.05 eV on a centre and 1 point on a share nine times in ten, but another choice of orbitals often changes a share by 10 to 60% of itself, and typically moves a centre by 0.1 eV, or by 0.3 for an early metal's d and 0.7 for a metal's p."}, "notes": ["Our DFT code projects the states on free atoms' orbitals, made orthogonal by Löwdin's method, and our own script averages over energy, so counts and shares are approximate.", "A shell's centre is the mean energy of the middle 80% of its filled states, over all its element's atoms, and its marks are the means around their 10% and 90% points. Its count includes its share of the bonds, so a formally empty shell has one too.", "Energies are from the Fermi level, and states are counted down to −12 eV, or −17 for Ta 5d and Nb 4d. A shell may have gaps between its marks, so its centre is a mean and needn't be a level. Weight in a distant band can pull a mark far out, and the centre too.", "Densities of states are of both spins, and are converged to about 5%, except beside narrow peaks and in dips. Those at the Fermi level are averaged over about 0.1 eV, so beside a steep edge they take in its tail.", "The rest of the states lies in shells that aren't named, such as most elements' outer s, or in no orbital, as between the atoms. Most metals' empty p shells aren't projected on, so their neighbours' counts and shares take in part of that weight.", "These states are calculated without spin–orbit coupling, which would split Ta 5d."], "structure": {"cell": {"a": 4.556, "c": 3.207}, "sites": [["Ta", "2e", 0, 0.5, 0.5], ["Nb", "1a", 0, 0, 0], ["Ru", "1c", 0.5, 0.5, 0]], "relaxed_in": "r²SCAN", "starting_structure": "a calculated one from the Open Quantum Materials Database"}, "values": {"filled_shells": {"Ta 5d": {"electrons_per_atom": 3.8, "centre_eV": -2.43, "lower_mark_eV": -4.5, "upper_mark_eV": -0.7}, "Nb 4d": {"electrons_per_atom": 4.4, "centre_eV": -2.04, "lower_mark_eV": -4.4, "upper_mark_eV": -0.5}, "Ru 4d": {"electrons_per_atom": 7.2, "centre_eV": -3.03, "lower_mark_eV": -4.6, "upper_mark_eV": -1.4}}, "states_at_the_fermi_level_per_eV_per_atom": 0.44, "mean_states_per_eV_per_atom_in_ranges_from_the_fermi_level": {"−1.5 to 0 eV": 0.95, "−0.3 to 0 eV": 0.45, "0 to 0.3 eV": 0.49, "0 to 1.5 eV": 0.74}, "shares_at_the_fermi_level_percent": {"Ta 5d": 34, "Nb 4d": 33, "Ru 4d": 17, "the rest": 16}, "states_at_the_fermi_level_per_eV_per_atom_of_its_element": {"Ta 5d": 0.3, "Nb 4d": 0.57, "Ru 4d": 0.3}}, "ground_state": {"method": "r²SCAN", "program": "our DFT code", "energy_above_hull_meV_per_atom": 0, "magnetic_order": "none"}, "notes_on_the_results": {"notes": ["Within 1.5 eV of the Fermi level the density of states, per eV and atom and averaged over about 0.1 eV, is highest (1.39) at the upper end of that range. Within 1.5 eV of the Fermi level it is lowest (0.43) at −0.10 eV."]}, "run_times": {"this_property": ["Our DFT code, r²SCAN single point with density of states (4 atoms, 704 k-points, 4,500-point k-mesh for the density of states): 37 s on 4 vCPUs (Intel Xeon)."]}}